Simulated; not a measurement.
{"formula": "C11H12N4O", "space_group": "P-1", "property": "electric field gradients and quadrupole couplings", "method": {"name": "r²SCAN+rVV10", "program": "dft", "known_error": "In our tests on 74 crystals, 83 quadrupole couplings of various elements lay typically 10% from the measured ones, and within 25% four times in five, though small ones can be far off."}, "notes": ["The gradients are for atoms at rest. Vzz is the tensor's principal value of largest size. A coupling is the size of eQVzz/h, for the isotope's tabulated quadrupole moment Q (Stone, IAEA, INDC(NDS)-0833, 2021). A site's number counts its element's sites in the structure's order.", "Our tests had no ²H, and no ¹⁴N in a molecule. Where water or a CH₃, NH₃ or NH₄ group turns, a measured coupling is an average, and can be far smaller.", "The remaining notes are on the crystal's structure and ground state.", "In a crystal of molecules, the gap in r²SCAN+rVV10 was typically 35 to 45% narrower than by G₀W₀ in our tests."], "caution": "Some of these results are doubtful; see the notes after them.", "structure": {"cell": {"a": 7.414, "b": 8.287, "c": 8.352, "alpha": 99.48, "beta": 99.94, "gamma": 89.25}, "sites": [["C", "2i", -0.007, 0.2504, 0.0621], ["C", "2i", 0.088, 0.3369, 0.3666], ["C", "2i", 0.127, 0.2186, 0.9435], ["C", "2i", 0.1681, 0.2598, 0.4943], ["C", "2i", 0.1982, 0.099, 0.4183], ["C", "2i", 0.2754, 0.9624, 0.4958], ["C", "2i", 0.285, 0.3403, 0.9802], ["C", "2i", 0.2923, 0.8077, 0.4035], ["C", "2i", 0.3575, 0.6803, 0.4843], ["C", "2i", 0.3897, 0.8674, 0.7363], ["C", "2i", 0.4043, 0.709, 0.6553], ["H", "2i", 0.0554, 0.6244, 0.9287], ["H", "2i", 0.0423, 0.4604, 0.3627], ["H", "2i", 0.0541, 0.221, 0.8182], ["H", "2i", 0.1247, 0.8328, 0.9824], ["H", "2i", 0.1794, 0.0948, 0.9401], ["H", "2i", 0.204, 0.3122, 0.6225], ["H", "2i", 0.2541, 0.7894, 0.2707], ["H", "2i", 0.3695, 0.5597, 0.414], ["H", "2i", 0.4045, 0.1947, 0.8085], ["H", "2i", 0.4309, 0.8963, 0.8695], ["H", "2i", 0.4551, 0.6132, 0.7245], ["H", "2i", 0.4714, 0.6221, 0.0938], ["O", "2i", 0.2843, 0.47, 0.0789], ["N", "2i", 0.0744, 0.2258, 0.2271], ["N", "2i", 0.1404, 0.0801, 0.2549], ["N", "2i", 0.3276, 0.9918, 0.6603], ["N", "2i", 0.4221, 0.2974, 0.8974]], "relaxed_in": "r²SCAN+rVV10", "starting_structure": "a measured one from the Crystallography Open Database"}, "values": {"sites": {"C1": {"Vzz_1e21_V_per_m2": 3.4, "asymmetry": 0.33}, "C2": {"Vzz_1e21_V_per_m2": -2.32, "asymmetry": 0.1}, "C3": {"Vzz_1e21_V_per_m2": 0.79, "asymmetry": 0.44}, "C4": {"Vzz_1e21_V_per_m2": 1.35, "asymmetry": 0.25}, "C5": {"Vzz_1e21_V_per_m2": -1.31, "asymmetry": 0.93}, "C6": {"Vzz_1e21_V_per_m2": 2.75, "asymmetry": 0.55}, "C7": {"Vzz_1e21_V_per_m2": 4.0, "asymmetry": 0.36}, "C8": {"Vzz_1e21_V_per_m2": 2.72, "asymmetry": 0.15}, "C9": {"Vzz_1e21_V_per_m2": 3.79, "asymmetry": 0.05}, "C10": {"Vzz_1e21_V_per_m2": 2.94, "asymmetry": 0.57}, "C11": {"Vzz_1e21_V_per_m2": 2.76, "asymmetry": 0.1}, "H1": {"Vzz_1e21_V_per_m2": 2.72, "asymmetry": 0.09, "isotope": "2H", "quadrupole_coupling_size_MHz": 0.188, "highest_NQR_line_MHz": 0.145}, "H2": {"Vzz_1e21_V_per_m2": 2.96, "asymmetry": 0.09, "isotope": "2H", "quadrupole_coupling_size_MHz": 0.205, "highest_NQR_line_MHz": 0.158}, "H3": {"Vzz_1e21_V_per_m2": 2.73, "asymmetry": 0.06, "isotope": "2H", "quadrupole_coupling_size_MHz": 0.188, "highest_NQR_line_MHz": 0.144}, "H4": {"Vzz_1e21_V_per_m2": 2.69, "asymmetry": 0.08, "isotope": "2H", "quadrupole_coupling_size_MHz": 0.186, "highest_NQR_line_MHz": 0.143}, "H5": {"Vzz_1e21_V_per_m2": 2.8, "asymmetry": 0.06, "isotope": "2H", "quadrupole_coupling_size_MHz": 0.193, "highest_NQR_line_MHz": 0.148}, "H6": {"Vzz_1e21_V_per_m2": 3.05, "asymmetry": 0.06, "isotope": "2H", "quadrupole_coupling_size_MHz": 0.211, "highest_NQR_line_MHz": 0.161}, "H7": {"Vzz_1e21_V_per_m2": 2.9, "asymmetry": 0.04, "isotope": "2H", "quadrupole_coupling_size_MHz": 0.201, "highest_NQR_line_MHz": 0.152}, "H8": {"Vzz_1e21_V_per_m2": 2.85, "asymmetry": 0.03, "isotope": "2H", "quadrupole_coupling_size_MHz": 0.197, "highest_NQR_line_MHz": 0.149}, "H9": {"Vzz_1e21_V_per_m2": 2.87, "asymmetry": 0.17, "isotope": "2H", "quadrupole_coupling_size_MHz": 0.198, "highest_NQR_line_MHz": 0.157}, "H10": {"Vzz_1e21_V_per_m2": 2.79, "asymmetry": 0.07, "isotope": "2H", "quadrupole_coupling_size_MHz": 0.193, "highest_NQR_line_MHz": 0.148}, "H11": {"Vzz_1e21_V_per_m2": 2.85, "asymmetry": 0.07, "isotope": "2H", "quadrupole_coupling_size_MHz": 0.197, "highest_NQR_line_MHz": 0.151}, "H12": {"Vzz_1e21_V_per_m2": 2.92, "asymmetry": 0.18, "isotope": "2H", "quadrupole_coupling_size_MHz": 0.202, "highest_NQR_line_MHz": 0.16}, "O": {"Vzz_1e21_V_per_m2": -13.8, "asymmetry": 0.4, "isotope": "17O", "quadrupole_coupling_size_MHz": 8.55, "highest_NQR_line_MHz": 2.49}, "N1": {"Vzz_1e21_V_per_m2": -6.08, "asymmetry": 0.57, "Vzz_axis": "at 89° to its shortest bond (to N)", "isotope": "14N", "quadrupole_coupling_size_MHz": 3.01, "highest_NQR_line_MHz": 2.68}, "N2": {"Vzz_1e21_V_per_m2": -8.43, "asymmetry": 0.83, "Vzz_axis": "at 36° to its shortest bond (to C)", "isotope": "14N", "quadrupole_coupling_size_MHz": 4.16, "highest_NQR_line_MHz": 3.99}, "N3": {"Vzz_1e21_V_per_m2": -8.91, "asymmetry": 0.18, "Vzz_axis": "at 58° to its shortest bond (to C)", "isotope": "14N", "quadrupole_coupling_size_MHz": 4.41, "highest_NQR_line_MHz": 3.51}, "N4": {"Vzz_1e21_V_per_m2": -5.72, "asymmetry": 0.36, "Vzz_axis": "at 86° to the line to its nearest atom, an H", "isotope": "14N", "quadrupole_coupling_size_MHz": 2.83, "highest_NQR_line_MHz": 2.38}}}, "ground_state": {"method": "r²SCAN+rVV10", "program": "dft", "energy_above_hull_meV_per_atom": 188, "magnetic_order": "none"}, "notes_on_the_results": {"notes": ["By Löwdin's projections, N1's p orbital along the axis of Vzz holds 1.45 electrons, and the two across it 1.14 each on average; N2's p orbital along the axis of Vzz holds 1.54 electrons, and the two across it 1.13 each on average; N3's p orbital along the axis of Vzz holds 1.59 electrons, and the two across it 1.16 each on average. These counts move charge from anions to cations, so they compare only between sites with like neighbours, and to about 0.03 electron. In our tests such counts followed large changes of a gradient, but not always those of about 10%.", "Where the asymmetry is near 1, Vzz's sign and axis say little.", "The remaining notes are on the crystal's structure and ground state.", "Its volume ends 7% smaller than in the measured structure from which it began. The calculation leaves out thermal and zero-point expansion."]}, "run_times": {"this_property": ["r²SCAN+rVV10 single point with electric field gradients (56 atoms, 90 k-points): 33 s on 16 vCPUs (Intel Xeon).", "r²SCAN+rVV10 single point (56 atoms, 90 k-points): 57 s on 16 vCPUs (Intel Xeon).", "Together these used 24 vCPU-minutes."]}}